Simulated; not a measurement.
{"formula": "TlSrPuCl6", "space_group": "P-31c", "property": "electric field gradients and quadrupole couplings", "method": {"name": "r²SCAN+U (U = 1 eV on Pu)", "program": "dft", "known_error": "In our tests on 74 crystals, none a known magnet or with a U, 83 quadrupole couplings lay typically 10% from the measured ones, but small ones can be far off, and in four salts with nearly degenerate d orbitals Fe's Mössbauer splittings were mostly 1.6 to 3 times too large."}, "notes": ["The gradients are for atoms at rest. Vzz is the tensor's principal value of largest size. A coupling is the size of eQVzz/h, for the isotope's tabulated quadrupole moment Q (Stone, IAEA, INDC(NDS)-0833, 2021).", "Spin–orbit coupling is left out, which can move the gradients at and beside Tl and Pu. In our tests it moved some heavy elements' by next to nothing, and Bi's in Bi₂Se₃ by over half.", "We haven't compared a gradient at Tl with measurement, so the known error doesn't cover it.", "The remaining notes are on the crystal's structure and ground state.", "With spin–orbit coupling a gap in r²SCAN+U is usually too narrow, so it needn't be nearer the real one than the gap without.", "r²SCAN+U can choose the wrong magnetic order, or give one to a crystal that really has none."], "caution": "Some of these results are doubtful; see the notes after them.", "structure": {"cell": {"a": 7.465, "c": 12.991}, "sites": [["Tl", "2b", 0, 0, 0], ["Sr", "2c", "1/3", "2/3", 0.25], ["Pu", "2d", "2/3", "1/3", 0.25], ["Cl", "12i", 0.016, 0.373, 0.6336]], "relaxed_in": "r²SCAN+U (U = 1 eV on Pu)", "starting_structure": "a calculated one from the Alexandria database"}, "values": {"sites": {"Tl": {"Vzz_1e21_V_per_m2": 1.51, "asymmetry": 0.41}, "Sr": {"Vzz_1e21_V_per_m2": 2.43, "asymmetry": 0.1, "isotope": "87Sr", "quadrupole_coupling_size_MHz": 17.9, "highest_NQR_line_MHz": 2.98}, "Pu": {"Vzz_1e21_V_per_m2": null}, "Cl": {"Vzz_1e21_V_per_m2": -3.65, "asymmetry": 0.87, "isotope": "35Cl", "quadrupole_coupling_size_MHz": 7.21, "highest_NQR_line_MHz": 4.03}}}, "ground_state": {"method": "r²SCAN+U", "program": "dft", "energy_above_hull_meV_per_atom": 51, "magnetic_order": "ferromagnetic", "kind_of_order_is_decided_in_this_method": false}, "notes_on_the_results": {"notes": ["In 10²¹ V/m², Vzz comes out as +11.5 (asymmetry 0.24) at Pu. That isn't given as a value, since the f shell may be partly filled, and this calculation can't be relied on for which of its orbitals are filled.", "By Löwdin's projections, Cl's p orbital along the axis of Vzz holds 1.86 electrons, and the two across it 1.79 each on average. These counts move charge from anions to cations, so they compare only between sites with like neighbours, and to about 0.03 electron. In our tests an imbalance of under 0.2 electron followed the gradient poorly.", "The gradients are those of the magnetic state, whose order, uneven filling of the orbitals or slight distortion can give a site a gradient or an asymmetry that the structure's symmetry forbids. Where it makes a site's atoms differ, the largest is given. Vzz runs from −3.65 to −3.21 at Cl. An NQR line leaves out the hyperfine field of that order, which would split it.", "Where the asymmetry is near 1, Vzz's sign and axis say little.", "The remaining notes are on the crystal's structure and ground state.", "The ground state's moments on plutonium are the spins alone, without the orbital moments that spin–orbit coupling brings. The real moments on plutonium, and their order, may be quite different, or they may vanish.", "The magnetic order is undecided, since the lowest states are too close to rank with confidence. The spins lie 7.5 Å or more apart and hardly couple, so they would be paramagnetic at all but the lowest temperatures.", "An order of the f orbitals strains the crystal by up to 0.4% and shifts atoms by up to 0.02 Å, which is averaged out in the structure that is given.", "The electrons with a U may settle in several states, and this is the lowest that a search found in this cell."]}, "run_times": {"this_property": ["r²SCAN+U single point with electric field gradients (18 atoms, 60 k-points, spin-polarised): 75 s on 16 vCPUs (Intel Xeon).", "r²SCAN+U single point (18 atoms, 60 k-points, spin-polarised): 64 s on 16 vCPUs (Intel Xeon).", "Together these used 37 vCPU-minutes."]}}